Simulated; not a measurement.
{"formula": "Ca2FeB10", "space_group": "Pbam", "property": "electric field gradients and quadrupole couplings", "method": {"name": "r²SCAN", "program": "dft", "known_error": "In our tests on 74 crystals, none a known magnet or with a U, 83 quadrupole couplings lay typically 10% from the measured ones, but small ones can be far off, and in four salts with nearly degenerate d orbitals Fe's Mössbauer splittings were mostly 1.6 to 3 times too large."}, "notes": ["The gradients are for atoms at rest. Vzz is the tensor's principal value of largest size. A coupling is the size of eQVzz/h, for the isotope's tabulated quadrupole moment Q (Stone, IAEA, INDC(NDS)-0833, 2021). A site's number counts its element's sites in the structure's order.", "The gradients are those of the magnetic state, whose order, uneven filling of the orbitals or slight distortion can give a site a gradient or an asymmetry that the structure's symmetry forbids. Where it makes a site's atoms differ, the largest is given. An NQR line leaves out the hyperfine field of that order, which would split it.", "The remaining notes are on the crystal's structure and ground state.", "r²SCAN puts the magnetic metals Cr, Fe and Co too low in energy beside many of their compounds, so one that has been made can seem unstable, most of all where that element is among its competing phases.", "r²SCAN can give a metal moments that are too large, or that the real one lacks, and can choose the wrong order."], "caution": "Some of these results are doubtful; see the notes after them.", "values": {"sites": {"Ca": {"Vzz_1e21_V_per_m2": 1.02, "asymmetry": 0.7, "isotope": "43Ca", "quadrupole_coupling_size_MHz": 1.01, "highest_NQR_line_MHz": 0.205}, "Fe": {"Vzz_1e21_V_per_m2": -3.9, "asymmetry": 0.86}, "B1": {"Vzz_1e21_V_per_m2": -1.19, "asymmetry": 0.37, "Vzz_axis": "towards a neighbouring B", "isotope": "11B", "quadrupole_coupling_size_MHz": 1.17, "highest_NQR_line_MHz": 0.598}, "B2": {"Vzz_1e21_V_per_m2": -1.16, "asymmetry": 0.01, "Vzz_axis": "towards a neighbouring B", "isotope": "11B", "quadrupole_coupling_size_MHz": 1.14, "highest_NQR_line_MHz": 0.568}, "B3": {"Vzz_1e21_V_per_m2": -1.05, "asymmetry": 0.1, "Vzz_axis": "towards a neighbouring B", "isotope": "11B", "quadrupole_coupling_size_MHz": 1.03, "highest_NQR_line_MHz": 0.516}, "B4": {"Vzz_1e21_V_per_m2": -1.01, "asymmetry": 0.19, "Vzz_axis": "along c (towards a neighbouring B)", "isotope": "11B", "quadrupole_coupling_size_MHz": 0.994, "highest_NQR_line_MHz": 0.5}}}, "structure": {"cell": {"a": 5.624, "b": 11.203, "c": 4.19}, "sites": [["Ca", "4g", 0.1851, 0.3607, 0], ["Fe", "2b", 0, 0, 0.5], ["B", "4h", 0.0272, 0.1868, 0.5], ["B", "4h", 0.1277, 0.5411, 0.5], ["B", "4h", 0.164, 0.6976, 0.5], ["B", "8i", 0.1987, 0.1134, 0.2022]], "relaxed_in": "r²SCAN", "starting_structure": "a calculated one from the Alexandria database"}, "ground_state": {"method": "r²SCAN", "program": "dft", "energy_above_hull_meV_per_atom": 44, "magnetic_order": "antiferromagnetic"}, "notes_on_the_results": {"notes": ["By Löwdin's projections, B1's p orbital along the axis of Vzz holds 0.93 electrons, and the two across it 0.83 each on average; B2's p orbital along the axis of Vzz holds 0.92 electrons, and the two across it 0.82 each on average; B3's p orbital along the axis of Vzz holds 0.92 electrons, and the two across it 0.78 each on average. These counts move charge from anions to cations, so they compare only between sites with like neighbours, and to about 0.03 electron. In our tests an imbalance of under 0.2 electron followed the gradient poorly.", "At Ca and Fe, a coarser mesh of k-points may change the gradient by up to a quarter, or by 0.04 × 10²¹ V/m² where it is small.", "Where the asymmetry is near 1, Vzz's sign and axis say little."]}, "run_times": {"this_property": ["r²SCAN single point with electric field gradients, 2 runs (52 atoms, spin-polarised): 1.7 min (96 k-points) and 3.2 min (192 k-points) on 16 vCPUs (AMD EPYC).", "r²SCAN single point (52 atoms, 192 k-points, spin-polarised): 4.4 min on 16 vCPUs (AMD EPYC).", "Together these used 2.5 vCPU-hours."]}}